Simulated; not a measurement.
{"material": "amorphous Y₀.₆Ti₀.₄O₁.₇ on monolayer MoS₂", "family": "amorphous insulators on monolayer channels", "design": {"channel": "MoS2", "host": "Y", "guest": "Ti", "share": 0.4, "nitrogen": 0}, "what": "one periodic stack of amorphous Y₀.₆Ti₀.₄O₁.₇ and monolayer MoS₂, with two interfaces", "formula": "Mo12Ti16Y24H8O72S24", "method": "A stack is periodic, with one perfect trigonal prismatic sheet of 12 formula units between the two faces of a film of the insulator. The film was melted and quenched alone by the learned potential PET-MAD, with every mass set to 25 u, and four hydrogens on each face, which extra anions balance (two H₂O in an oxide). Restraints kept it within 21 Å, the anions apart, and each hydrogen on an anion near its face. That potential, with D3's dispersion, laid the sheet on the film and set the stack's height. Then r²SCAN+rVV10 relaxed its atoms for up to about eight steps at Γ, and r²SCAN at one other k-point lined up the sheet and the film's middle by the potentials at their atoms. The insulator's edges are medians over 6 cells of the glass alone, which PET-MAD quenched and r²SCAN relaxed. They are from PBE0 with 1/ε∞ of exact exchange, in one snapshot of PET-MAD's zero-point and 300 K vibrations. The sheet is cut from the 2H crystal, as r²SCAN+rVV10 relaxes that. Its edges are the free sheet's in HSE06, each moved as spin–orbit coupling moves r²SCAN's. The code is our DFT code, but for the crystal, the spin–orbit shifts and the glass's ε∞, which are VASP's.", "check_against_measurements": {"summary": "This method failed its check, against 20 barriers for holes by photoemission on MoS₂ and WS₂ of one or more layers. A change of insulator was 1.31 eV off (root mean square), where 0.5 was allowed and predicting no change gives 1.28. The values were 1.0 eV off, and the worst, one each of TiO₂ and ZnO, 2.5 eV. Three changes of channel on silica were 0.95 eV off, against 0.57. Six conduction edges by internal photoemission were from 0.4 eV too low to 1.4 eV too high. These figures are from before hydrogen was tethered to the anions in the melt. The channel's gap, which the barrier for electrons subtracts, is unchecked, as are the density, the permittivity and the bonds.", "properties": {}}, "caveats": ["The barriers rest on the dipoles of the film's faces, which the potential and the assumed amount of hydrogen set, and the standard errors leave that out. The potential feels no long-range field, and nothing keeps a film unpolarised. So a stack's barriers are for the film's middle, between faces whose own can differ by 2 eV. An insulator that is grown on a sheet may meet it quite differently, and its screening of the sheet's gap isn't included.", "A stack has a gap if r²SCAN gives it over 0.3 eV at its one k-point. The others are averaged in, and the mean is unsound if they are the majority.", "By our own rule, a cell is partly crystallised if its cations' strongest Bragg peak is over half a perfect crystal's. Glassy ones have 0.15 to 0.4 of it, and some lie between.", "The hybrid's gaps of these glasses can miss those of real films by about 2 eV either way. Silica's is 9.9 eV against a measured 8.9 (Afanas'ev and Stesmans, 2000).", "The quick quench leaves defects in some films, such as molecules of water, or silicon with under four anions."], "this_stack": {"electron_barrier_ev": 3.13, "hole_barrier_ev": 0.252, "r2scan_gap_at_one_k_point_ev": 1.443}, "mean_of_all_stacks": {"electron_barrier_ev": 2.565, "hole_barrier_ev": 0.818, "percent_with_a_gap": 100.0}, "partly_crystallised": false, "strongest_bragg_peak_of_the_cations": 0.187, "closest_pair_across_without_hydrogen": {"atoms": "S–O", "angstrom": 2.91}, "hydrogens_on_no_anion": 0, "oxygens_with_two_or_more_hydrogens": 1, "quench_ps": 13.8, "structure_from_learned_potential": {"lattice_angstrom": [[11.0, 0.0, 0.0], [-5.5, 9.526, 0.0], [0.0, 0.0, 24.923]], "sites_fractional": [["Mo", 0.1601, 0.6521, 0.0568], ["S", 0.8266, 0.3195, 0.995], ["S", 0.8274, 0.3211, 0.1195], ["Mo", 0.3267, 0.9871, 0.0569], ["S", 0.994, 0.6529, 0.994], ["S", 0.9936, 0.6536, 0.1186], ["Mo", 0.1599, 0.1525, 0.0569], ["S", 0.8254, 0.8202, 0.9952], ["S", 0.8283, 0.8208, 0.1193], ["Mo", 0.3244, 0.4838, 0.0578], ["S", 0.9934, 0.1537, 0.9948], ["S", 0.9945, 0.1542, 0.1198], ["Mo", 0.4934, 0.8202, 0.058], ["S", 0.1598, 0.4848, 0.9948], ["S", 0.1591, 0.4855, 0.1193], ["Mo", 0.4923, 0.3188, 0.0574], ["S", 0.1611, 0.9873, 0.994], ["S", 0.1601, 0.9866, 0.119], ["Mo", 0.6592, 0.6525, 0.058], ["S", 0.326, 0.319, 0.9949], ["S", 0.3252, 0.3179, 0.1199], ["Mo", 0.8274, 0.9887, 0.0577], ["S", 0.4912, 0.6499, 0.997], ["S", 0.4925, 0.6526, 0.1203], ["Mo", 0.6598, 0.1544, 0.0577], ["S", 0.3281, 0.8202, 0.995], ["S", 0.3258, 0.8204, 0.1195], ["Mo", 0.827, 0.4865, 0.0569], ["S", 0.4937, 0.1535, 0.9947], ["S", 0.4923, 0.1527, 0.1197], ["Mo", 0.9953, 0.8205, 0.0564], ["S", 0.6592, 0.4871, 0.9955], ["S", 0.6602, 0.4865, 0.1198], ["Mo", 0.9934, 0.3197, 0.0572], ["S", 0.6612, 0.9892, 0.996], ["S", 0.6605, 0.9879, 0.1202], ["O", 0.4069, 0.1498, 0.7339], ["Ti", 0.1293, 0.0573, 0.8124], ["Y", 0.4955, 0.3157, 0.4181], ["O", 0.6949, 0.1761, 0.318], ["O", 0.5975, 0.4389, 0.5148], ["O", 0.2825, 0.5744, 0.4524], ["O", 0.7284, 0.4799, 0.6193], ["Y", 0.0512, 0.3213, 0.7416], ["Y", 0.4627, 0.7881, 0.8133], ["O", 0.1427, 0.745, 0.4413], ["O", 0.3312, 0.2105, 0.4754], ["O", 0.1388, 0.7826, 0.3353], ["O", 0.4861, 0.6342, 0.7672], ["O", 0.1923, 0.2822, 0.3828], ["O", 0.6131, 0.5684, 0.2812], ["O", 0.3918, 0.4629, 0.5566], ["O", 0.8826, 0.6374, 0.4794], ["O", 0.4948, 0.4526, 0.6655], ["Y", 0.791, 0.4012, 0.6986], ["Y", 0.1047, 0.5643, 0.5009], ["O", 0.8846, 0.0239, 0.7172], ["Y", 0.5153, 0.6268, 0.4883], ["O", 0.0307, 0.5038, 0.7039], ["O", 0.295, 0.0995, 0.8426], ["O", 0.8122, 0.4362, 0.2466], ["O", 0.6764, 0.4029, 0.7734], ["Ti", 0.4822, 0.088, 0.3248], ["Y", 0.811, 0.7997, 0.752], ["Y", 0.0823, 0.7135, 0.7471], ["Y", 0.5347, 0.6455, 0.3457], ["O", 0.8449, 0.5598, 0.3396], ["Ti", 0.956, 0.0905, 0.6498], ["O", 0.6435, 0.128, 0.5471], ["Y", 0.309, 0.2434, 0.6897], ["O", 0.1599, 0.6609, 0.5791], ["O", 0.427, 0.2447, 0.5967], ["O", 0.7129, 0.3439, 0.4366], ["O", 0.1616, 0.615, 0.2241], ["Ti", 0.6906, 0.4674, 0.296], ["O", 0.7548, 0.8083, 0.4743], ["O", 0.9976, 0.0374, 0.8615], ["O", 0.6129, 0.9547, 0.694], ["Ti", 0.5335, 0.4513, 0.5867], ["O", 0.5149, 0.5209, 0.4123], ["Ti", 0.17, 0.9214, 0.286], ["O", 0.419, 0.9427, 0.4665], ["O", 0.2991, 0.7817, 0.7658], ["Ti", 0.5363, 0.1545, 0.6008], ["Y", 0.7937, 0.8689, 0.8775], ["O", 0.113, 0.3788, 0.5568], ["O", 0.8284, 0.9996, 0.5955], ["O", 0.7395, 0.069, 0.457], ["Y", 0.4084, 0.96, 0.7079], ["Ti", 0.7188, 0.0434, 0.7514], ["O", 0.5713, 0.8149, 0.8925], ["O", 0.3019, 0.5879, 0.3489], ["O", 0.5557, 0.0265, 0.7891], ["O", 0.0763, 0.8007, 0.2304], ["O", 0.8816, 0.4149, 0.5338], ["Y", 0.9028, 0.2218, 0.5287], ["O", 0.6736, 0.7297, 0.6803], ["O", 0.9846, 0.264, 0.6563], ["Ti", 0.4506, 0.5801, 0.6989], ["O", 0.0507, 0.9599, 0.4179], ["Y", 0.6018, 0.8332, 0.6183], ["O", 0.5542, 0.8018, 0.4142], ["Y", 0.944, 0.7301, 0.3993], ["O", 0.7172, 0.909, 0.8011], ["Ti", 0.5762, 0.9801, 0.4979], ["O", 0.2567, 0.6712, 0.8722], ["O", 0.0856, 0.0192, 0.3091], ["O", 0.3507, 0.0401, 0.2701], ["O", 0.7679, 0.7887, 0.3674], ["O", 0.1324, 0.126, 0.6317], ["O", 0.1891, 0.8658, 0.6858], ["O", 0.4697, 0.9242, 0.3342], ["O", 0.7697, 0.6832, 0.8348], ["O", 0.5383, 0.821, 0.5329], ["O", 0.6617, 0.3645, 0.8758], ["O", 0.3849, 0.0889, 0.3842], ["Ti", 0.7687, 0.4578, 0.4969], ["O", 0.0353, 0.8852, 0.7782], ["Y", 0.3336, 0.7791, 0.3957], ["Y", 0.5042, 0.1925, 0.8111], ["O", 0.4105, 0.9745, 0.6138], ["Y", 0.2183, 0.2273, 0.5431], ["O", 0.2601, 0.4276, 0.6991], ["O", 0.6321, 0.2044, 0.6599], ["O", 0.1603, 0.199, 0.7633], ["O", 0.9386, 0.7917, 0.6094], ["O", 0.0243, 0.412, 0.3476], ["O", 0.9544, 0.5664, 0.8196], ["O", 0.6529, 0.6612, 0.5816], ["O", 0.0154, 0.362, 0.4481], ["Y", 0.169, 0.8511, 0.6027], ["Ti", 0.1742, 0.4379, 0.3946], ["Ti", 0.7783, 0.5185, 0.8279], ["O", 0.3989, 0.6748, 0.6523], ["O", 0.1482, 0.9683, 0.5365], ["Y", 0.1677, 0.5038, 0.6299], ["Y", 0.8331, 0.2516, 0.3928], ["O", 0.5575, 0.3134, 0.3286], ["O", 0.8238, 0.2347, 0.7531], ["Ti", 0.0621, 0.094, 0.3711], ["Y", 0.0324, 0.5691, 0.2924], ["Ti", 0.7479, 0.8996, 0.4155], ["O", 0.8913, 0.0774, 0.3763], ["Y", 0.2458, 0.9897, 0.4593], ["O", 0.8541, 0.6414, 0.7081], ["O", 0.0082, 0.1085, 0.511], ["Ti", 0.7791, 0.6579, 0.6397], ["Y", 0.9184, 0.8932, 0.5347], ["H", 0.7346, 0.2417, 0.2884], ["H", 0.803, 0.4149, 0.2088], ["H", 0.1276, 0.7584, 0.2136], ["H", 0.2494, 0.6207, 0.2163], ["H", 0.2556, 0.6835, 0.9106], ["H", 0.5237, 0.778, 0.926], ["H", 0.1646, 0.6493, 0.8591], ["H", 0.663, 0.3694, 0.9144]]}, "structure_after_r2scan": {"lattice_angstrom": [[11.0, 0.0, 0.0], [-5.5, 9.526, 0.0], [0.0, 0.0, 24.923]], "sites_fractional": [["Mo", 0.1304, 0.6302, 0.0609], ["S", 0.7959, 0.297, 0.9985], ["S", 0.7978, 0.2979, 0.1236], ["Mo", 0.2967, 0.9643, 0.0606], ["S", 0.9638, 0.6304, 0.998], ["S", 0.9644, 0.6312, 0.1234], ["Mo", 0.1298, 0.1303, 0.0603], ["S", 0.7967, 0.798, 0.9982], ["S", 0.798, 0.7979, 0.1236], ["Mo", 0.2956, 0.4627, 0.0613], ["S", 0.9627, 0.1304, 0.9979], ["S", 0.9642, 0.1312, 0.1235], ["Mo", 0.4635, 0.7979, 0.0617], ["S", 0.1305, 0.4638, 0.998], ["S", 0.1291, 0.4631, 0.1234], ["Mo", 0.4628, 0.297, 0.0612], ["S", 0.1307, 0.9642, 0.9975], ["S", 0.1302, 0.9647, 0.1232], ["Mo", 0.6301, 0.6309, 0.0613], ["S", 0.2968, 0.2972, 0.998], ["S", 0.2955, 0.2959, 0.1238], ["Mo", 0.7968, 0.9649, 0.0613], ["S", 0.462, 0.6295, 0.9997], ["S", 0.4629, 0.63, 0.1243], ["Mo", 0.6295, 0.1312, 0.0617], ["S", 0.2977, 0.7973, 0.9983], ["S", 0.2959, 0.7976, 0.1237], ["Mo", 0.7973, 0.4646, 0.061], ["S", 0.4638, 0.1313, 0.9983], ["S", 0.462, 0.1304, 0.1241], ["Mo", 0.9646, 0.7979, 0.0606], ["S", 0.6297, 0.4642, 0.999], ["S", 0.6301, 0.464, 0.1239], ["Mo", 0.9636, 0.2972, 0.0605], ["S", 0.6299, 0.9661, 0.9994], ["S", 0.6305, 0.9646, 0.1244], ["O", 0.4204, 0.1658, 0.7335], ["Ti", 0.1329, 0.0683, 0.8137], ["Y", 0.4975, 0.3215, 0.4133], ["O", 0.7021, 0.1827, 0.3145], ["O", 0.6176, 0.4581, 0.5128], ["O", 0.2709, 0.5843, 0.4485], ["O", 0.736, 0.4893, 0.6202], ["Y", 0.0647, 0.3494, 0.7442], ["Y", 0.474, 0.7977, 0.8113], ["O", 0.1516, 0.7675, 0.4414], ["O", 0.3422, 0.2241, 0.4734], ["O", 0.1411, 0.789, 0.3354], ["O", 0.5127, 0.6556, 0.7638], ["O", 0.2034, 0.2957, 0.3809], ["O", 0.6121, 0.5766, 0.2808], ["O", 0.4101, 0.4724, 0.5552], ["O", 0.8968, 0.5986, 0.4669], ["O", 0.4971, 0.457, 0.6636], ["Y", 0.8021, 0.4144, 0.6966], ["Y", 0.0924, 0.5737, 0.4964], ["O", 0.8858, 0.026, 0.7156], ["Y", 0.5538, 0.6374, 0.4902], ["O", 0.0417, 0.5218, 0.7031], ["O", 0.3022, 0.1117, 0.841], ["O", 0.8145, 0.4459, 0.2465], ["O", 0.69, 0.4132, 0.7727], ["Ti", 0.4903, 0.0891, 0.3238], ["Y", 0.8088, 0.8035, 0.7501], ["Y", 0.0905, 0.7305, 0.7456], ["Y", 0.5416, 0.6604, 0.3456], ["O", 0.8462, 0.5709, 0.3394], ["Ti", 0.9676, 0.1081, 0.6512], ["O", 0.6536, 0.1241, 0.5455], ["Y", 0.3109, 0.2536, 0.6936], ["O", 0.1602, 0.6636, 0.5761], ["O", 0.4482, 0.2525, 0.592], ["O", 0.6957, 0.3133, 0.4355], ["O", 0.1669, 0.6095, 0.2246], ["Ti", 0.6926, 0.4782, 0.2957], ["O", 0.7943, 0.8073, 0.4679], ["O", 0.0062, 0.0445, 0.8662], ["O", 0.6171, 0.9585, 0.6966], ["Ti", 0.5458, 0.4529, 0.5866], ["O", 0.5311, 0.5331, 0.4109], ["Ti", 0.1783, 0.9277, 0.2859], ["O", 0.4291, 0.9515, 0.4661], ["O", 0.3087, 0.7942, 0.7659], ["Ti", 0.5516, 0.1568, 0.5992], ["Y", 0.8021, 0.8732, 0.8762], ["O", 0.1219, 0.3759, 0.5582], ["O", 0.8441, 0.0191, 0.5951], ["O", 0.7565, 0.0721, 0.4553], ["Y", 0.4193, 0.9736, 0.7084], ["Ti", 0.7305, 0.0554, 0.7517], ["O", 0.5747, 0.8056, 0.8926], ["O", 0.3102, 0.5981, 0.3476], ["O", 0.5661, 0.0388, 0.79], ["O", 0.08, 0.7979, 0.2312], ["O", 0.8782, 0.4076, 0.5367], ["Y", 0.9147, 0.2267, 0.5258], ["O", 0.6824, 0.7387, 0.6763], ["O", 0.9972, 0.281, 0.6604], ["Ti", 0.4616, 0.5912, 0.6961], ["O", 0.0672, 0.9768, 0.4127], ["Y", 0.6143, 0.8495, 0.6177], ["O", 0.5729, 0.8101, 0.4193], ["Y", 0.948, 0.7414, 0.3998], ["O", 0.7285, 0.9224, 0.8029], ["Ti", 0.5892, 0.9817, 0.4938], ["O", 0.2571, 0.6449, 0.8631], ["O", 0.1039, 0.0375, 0.3036], ["O", 0.3597, 0.0321, 0.2679], ["O", 0.777, 0.8026, 0.3619], ["O", 0.1435, 0.1417, 0.6329], ["O", 0.2013, 0.8825, 0.6848], ["O", 0.4854, 0.9298, 0.3374], ["O", 0.7798, 0.6892, 0.8339], ["O", 0.5627, 0.8294, 0.5311], ["O", 0.6751, 0.3746, 0.8754], ["O", 0.3855, 0.0908, 0.3804], ["Ti", 0.7655, 0.4354, 0.493], ["O", 0.0372, 0.8977, 0.7789], ["Y", 0.3381, 0.7858, 0.3979], ["Y", 0.514, 0.204, 0.8108], ["O", 0.4258, 0.9783, 0.6148], ["Y", 0.2302, 0.2382, 0.5423], ["O", 0.2715, 0.444, 0.7014], ["O", 0.6478, 0.2125, 0.6584], ["O", 0.1611, 0.211, 0.7648], ["O", 0.955, 0.8008, 0.6085], ["O", 0.0277, 0.4246, 0.3471], ["O", 0.9698, 0.5762, 0.8183], ["O", 0.6742, 0.6773, 0.5781], ["O", 0.013, 0.3655, 0.4474], ["Y", 0.1841, 0.8599, 0.6012], ["Ti", 0.1783, 0.4496, 0.3928], ["Ti", 0.7924, 0.5274, 0.8267], ["O", 0.4099, 0.6829, 0.6483], ["O", 0.1604, 0.9811, 0.5372], ["Y", 0.1766, 0.5119, 0.6271], ["Y", 0.8383, 0.2513, 0.3902], ["O", 0.5614, 0.3183, 0.3254], ["O", 0.8351, 0.2463, 0.7531], ["Ti", 0.0767, 0.1085, 0.3668], ["Y", 0.0325, 0.579, 0.2921], ["Ti", 0.768, 0.9083, 0.4142], ["O", 0.9028, 0.0857, 0.3728], ["Y", 0.2557, 0.002, 0.4587], ["O", 0.8626, 0.6536, 0.7077], ["O", 0.0231, 0.1169, 0.5072], ["Ti", 0.7911, 0.6709, 0.6368], ["Y", 0.9302, 0.9104, 0.5376], ["H", 0.737, 0.2559, 0.2875], ["H", 0.8041, 0.4228, 0.2089], ["H", 0.1368, 0.7623, 0.2145], ["H", 0.251, 0.6039, 0.2284], ["H", 0.2458, 0.619, 0.9005], ["H", 0.5195, 0.7542, 0.9232], ["H", 0.1672, 0.6343, 0.8514], ["H", 0.6702, 0.3829, 0.9137]]}, "definitions": "The barrier for holes is the channel's valence edge less the insulator's, and that for electrons is the insulator's conduction edge less the channel's. By our own rule, the glass's valence edge passes over one filled level for every 20 anions, which in oxides usually puts it 0.2 to 0.7 eV under the highest, and with nitrogen can put it further. Its conduction edge passes over up to as many empty levels that are spread over fewer than ten atoms.", "run_times": ["r²SCAN and HSE06 on the channel in our DFT code, 2 runs (3 to 12 atoms): 8 to 30 s each on 16 vCPUs (AMD EPYC, Intel Xeon).", "melt, quench and vibrations of the glass with PET-MAD, 6 runs (100 atoms): 2,021 to 2,573 s each on 4 vCPUs (AMD EPYC).", "r²SCAN relaxation of the glass in our DFT code, 6 runs (100 atoms): 117 to 569 s each on 16 vCPUs (AMD EPYC, Intel Xeon).", "levels of the glass in our DFT code, once with HSE06 and twice with dielectric-dependent PBE0, 6 runs (100 atoms): 233 to 410 s each on 16 vCPUs (AMD EPYC, Intel Xeon).", "melt and quench of the film with PET-MAD, 16 runs (120 atoms): 960 to 2,424 s each on 4 vCPUs (AMD EPYC, Intel Xeon).", "relaxation of the sheet on the film with PET-MAD and D3, 16 runs (156 atoms): 257 to 1,316 s each on 4 vCPUs (AMD EPYC, Intel Xeon).", "r²SCAN+rVV10 relaxation of the stack in our DFT code, 15 runs (156 atoms): 80 to 132 s each on 16 vCPUs (AMD EPYC, Intel Xeon).", "r²SCAN+rVV10 relaxation of the stack in our DFT code, with no result as it stopped with an error, 2 runs: 105 to 126 s each on 16 vCPUs (AMD EPYC)."]}